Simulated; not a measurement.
{"formula": "PtIn", "space_group": "C2/m", "property": "phonon spectrum", "method": {"name": "harmonic phonons by finite displacements in r²SCAN", "program": "The DFT code for the forces and phonopy 4.13 for the interpolation, with our own scripts for the force constants and sums", "known_error": "In our tests on crystals that r²SCAN makes metals without moments, the entropy at 298 K was typically 2% from the measured one and at worst 13% too low (13 crystals), the highest optical frequency at Γ, without any longitudinal shift, typically 4% and at worst 14% (14), and the zone's boundary wasn't tested."}, "notes": ["The force constants are from frozen waves at 6 distinct wavevectors, on a superlattice that is at least 8 Å across.", "The electrons are smeared by 0.15 eV, which weakens any anomaly that comes from the Fermi surface.", "On a superlattice under 10 Å across the displacements may be off by 5% or more, since it has few of the long waves on which they rest.", "The sums over the modes are given whether or not the crystal survives to each temperature, and leave out anharmonicity, thermal expansion and the electrons' part.", "The k-points can move a metal's low modes far: in our tests a denser mesh raised one by half in one metal, and made a large imaginary one real in another.", "An instability that the Fermi surface causes between the calculated wavevectors could be missed, as could a weak one to a uniform strain.", "The Debye temperature is that of a Debye spectrum with the same mean frequency, and can lie far from the usual one, which rests on the sound waves.", "The dispersion's lines are in the reciprocal axes of the conventional cell, and run from Γ up to the wave that doubles the primitive cell. A point with * is interpolated, which is least sure for the lowest branches, and can make a real mode imaginary. On a superlattice under 10 Å across, a low mode with * can be off by half or more, as one was in our test of HfVGe.", "Wavevectors q are in the reciprocal axes of the conventional cell.", "The values leave out spin–orbit coupling.", "The remaining notes are on the crystal's structure and ground state.", "A real form can lie above another if it is made at high pressure or temperature. DFT can also misrank two forms, as r²SCAN puts rutile above anatase, and hcp Co above bcc."], "caution": "The crystal's structure or ground state is in some doubt; see the notes after the results.", "structure": {"cell": {"a": 13.245, "b": 4.437, "c": 7.668, "beta": 123.19}, "sites": [["Pt", "2a", 0, 0, 0], ["Pt", "4i", 0.1089, 0, 0.4416], ["Pt", "4i", 0.2599, 0, 0.2609], ["In", "2d", 0, 0.5, 0.5], ["In", "4i", 0.1484, 0, 0.8439], ["In", "4i", 0.3712, 0, 0.7573]], "relaxed_in": "r²SCAN", "starting_structure": "a calculated one from the Materials Project"}, "values": {"has_imaginary_modes": false, "highest_frequency_cm-1": 214, "optical_frequencies_at_gamma_cm-1": [57, 64, 65, 69, 71, 77, 84, 85, 91, 92, 97, 98, 104, 113, 117, 117, 119, 127, 137, 143, 150, 153, 179, 179, 182, 184, 210], "frequencies_at_zone_boundary_cm-1": {"q = (0, 0, 1/2)": [41, 44, 45, 49, 54, 68, 68, 79, 82, 85, 86, 86, 91, 98, 100, 102, 105, 111, 115, 117, 121, 138, 147, 153, 156, 170, 178, 181, 187, 213], "q = (1, 0, 1/2)": [43, 45, 48, 53, 58, 68, 71, 73, 75, 77, 83, 87, 93, 97, 99, 105, 107, 119, 121, 123, 134, 134, 140, 145, 149, 177, 182, 183, 184, 210], "q = (1, 0, 0)": [44, 46, 53, 53, 55, 61, 70, 75, 77, 80, 85, 93, 94, 104, 106, 107, 108, 112, 118, 125, 130, 133, 138, 145, 151, 170, 177, 178, 188, 214], "q = (1/2, 1/2, 0)": [49, 56, 60, 60, 62, 64, 64, 71, 75, 76, 76, 81, 87, 101, 101, 105, 106, 112, 115, 122, 127, 136, 142, 145, 151, 174, 183, 190, 197, 211], "q = (1/2, 1/2, 1/2)": [50, 57, 60, 62, 64, 65, 69, 69, 71, 75, 80, 85, 90, 94, 102, 105, 107, 110, 117, 124, 126, 134, 137, 142, 155, 176, 187, 189, 193, 213]}, "dispersion_cm-1": {"(ζ, 0, 0)": {"ζ = 0": [0, 0, 0, 57, 64, 65, 69, 71, 77, 84, 85, 91, 92, 97, 98, 104, 113, 117, 117, 119, 127, 137, 143, 150, 153, 179, 179, 182, 184, 210], "ζ = 1/2*": [29, 31, 53, 55, 60, 66, 69, 71, 74, 75, 82, 94, 96, 98, 99, 105, 113, 115, 118, 120, 127, 137, 142, 148, 152, 175, 178, 179, 187, 212], "ζ = 1": [44, 46, 53, 53, 55, 61, 70, 75, 77, 80, 85, 93, 94, 104, 106, 107, 108, 112, 118, 125, 130, 133, 138, 145, 151, 170, 177, 178, 188, 214]}, "(0, ζ, 0)": {"ζ = 0": [0, 0, 0, 57, 64, 65, 69, 71, 77, 84, 85, 91, 92, 97, 98, 104, 113, 117, 117, 119, 127, 137, 143, 150, 153, 179, 179, 182, 184, 210], "ζ = 1/2*": [51, 57, 58, 59, 63, 64, 65, 67, 72, 77, 80, 80, 89, 96, 104, 104, 107, 109, 120, 124, 126, 131, 141, 149, 150, 174, 183, 193, 194, 213], "ζ = 1": [44, 46, 53, 53, 55, 61, 70, 75, 77, 80, 85, 93, 94, 104, 106, 107, 108, 112, 118, 125, 130, 133, 138, 145, 151, 170, 177, 178, 188, 214]}, "(0, 0, ζ)": {"ζ = 0": [0, 0, 0, 57, 64, 65, 69, 71, 77, 84, 85, 91, 92, 97, 98, 104, 113, 117, 117, 119, 127, 137, 143, 150, 153, 179, 179, 182, 184, 210], "ζ = 1/4*": [24, 26, 46, 57, 59, 60, 69, 69, 78, 85, 85, 90, 94, 95, 99, 105, 112, 113, 117, 117, 125, 137, 147, 149, 155, 174, 179, 180, 186, 212], "ζ = 1/2": [41, 44, 45, 49, 54, 68, 68, 79, 82, 85, 86, 86, 91, 98, 100, 102, 105, 111, 115, 117, 121, 138, 147, 153, 156, 170, 178, 181, 187, 213]}}, "density_of_states": {"bin_width_cm-1": 20, "percent_of_modes": [0, 2, 12, 18, 15, 16, 11, 9, 4, 9, 3]}, "mean_frequency_cm-1": 110, "mean_frequency_by_element_cm-1": {"Pt": 93, "In": 126}, "debye_temperature_of_the_mean_frequency_K": 210, "widest_gap_cm-1": 13, "branch_groups": [{"branches": 25, "range_cm-1": [0, 157], "kinetic_energy_percent": {"Pt": 56, "In": 44}}, {"branches": 4, "range_cm-1": [169, 197], "kinetic_energy_percent": {"In": 79, "Pt": 21}}, {"branches": 1, "range_cm-1": [210, 214], "kinetic_energy_percent": {"In": 76, "Pt": 24}}], "zero_point_energy_meV_per_atom": 20.4, "vibrational_free_energy_meV_per_atom": {"50 K": 19, "100 K": 12, "200 K": -16, "298 K": -55, "600 K": -221, "1000 K": -502}, "vibrational_entropy_J_per_K_mol_atoms": {"50 K": 7.2, "100 K": 18.7, "200 K": 34.0, "298 K": 43.5, "600 K": 60.7, "1000 K": 73.4}, "isochoric_heat_capacity_J_per_K_mol_atoms": {"50 K": 12.4, "100 K": 20.0, "200 K": 23.5, "298 K": 24.3, "600 K": 24.8, "1000 K": 24.9}, "isochoric_specific_heat_at_298_K_J_per_g_K": 0.157, "mean_on_site_force_constant_N_per_m": {"Pt": 118, "In": 122}, "rms_displacement_along_one_axis_at_298_K_Å": {"Pt": 0.085, "In": 0.087}, "rms_displacement_along_one_axis_at_0_K_Å": {"Pt": 0.033, "In": 0.037}, "rms_displacement_by_axis_at_298_K_Å": {"Pt": {"a": 0.089, "b": 0.087, "c": 0.085}, "In": {"a": 0.085, "b": 0.083, "c": 0.09}}}, "ground_state": {"method": "r²SCAN", "program": "dft", "energy_above_hull_meV_per_atom": 54, "magnetic_order": "none"}, "notes_on_the_results": {"notes": ["The zone's boundary is listed only where a wave doubles the cell. The softest mode there has 65% of its kinetic energy on Pt and 35% on In, and moves the atoms mostly along a.", "The remaining notes are on the crystal's structure and ground state.", "The crystal lies 54 meV per atom above another structure of this formula, one from OQMD in space group P6_3/mmc."]}, "run_times": {"this_property": ["r²SCAN single point, 90 runs: from 11 s (10 atoms, 360 k-points) to 79 s (20 atoms, 180 k-points) on 16 vCPUs (AMD EPYC), summing to 64 min.", "phonopy, phonon spectrum and thermal properties from given force constants (10 atoms): 2 s on 4 vCPUs (AMD EPYC).", "phonopy, phonon density of states from given force constants (10 atoms): 2 s on 4 vCPUs (AMD EPYC).", "phonopy, phonon dispersion from given force constants (10 atoms): 2 s on 4 vCPUs (AMD EPYC).", "Together these used 17 vCPU-hours."]}}